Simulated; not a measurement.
{"formula": "Pt", "space_group": "Fm-3m", "property": "sound speeds, the Debye temperature, and rough estimates of the thermal conductivity", "method": {"name": "Christoffel's equation for sound, starting from the crystal as relaxed in vdW-DF2", "program": "VASP 6.6.1", "run_in": "vdW-DF2", "by_quantity": ["Debye temperature, longitudinal speed of sound, transverse speed of sound: vdW-DF2, from the elastic constants"], "in_general": "The elastic constants, from strained cells in the ground state's own method, give the speeds and the Debye temperature. Cahill's model gives the conductivity of a glass, and Slack's formula a rough one for the crystal, with no scattering calculated and the anharmonicity guessed from Poisson's ratio. In our test on 51 measured crystals, with r²SCAN's elastic constants, Slack's was typically off by a factor of 2.6, either way. The ground state's own program gives the stresses. Our own scripts fit the elastic constants to them, and apply the published formulas."}, "structure": {"cell": {"a": 4.113}, "sites": [["Pt", "4a", 0, 0, 0]], "relaxed_in": "vdW-DF2", "starting_structure": "a measured one from the Crystallography Open Database"}, "values": {"longitudinal_sound_speed_of_a_polycrystal_in_km/s": 3.32, "shear_sound_speed_of_a_polycrystal_in_km/s": 1.17, "Debye_mean_of_the_sound_speeds_in_km/s": 1.32, "highest_sound_speed_in_any_direction_in_km/s": 3.34, "lowest_sound_speed_in_any_direction_in_km/s": 1.11, "acoustic_impedance_of_a_polycrystal_in_MRayl": 61.9, "Debye_temperature_from_the_elastic_constants_in_K": 152, "least_lattice_thermal_conductivity_at_300_K_by_Cahill's_model_in_W/(m_K)": 0.45, "lattice_thermal_conductivity_at_300_K_by_Slack's_formula_in_W/(m_K)": null}, "notes_on_the_results": {"notes": ["Sound, from the elastic constants by VASP's vdW-DF2: in a polycrystal 3.32 km/s lengthwise and 1.17 in shear, from a bulk modulus of 172 GPa, a shear modulus of 25.3 GPa and a density of 18.63 g/cm³. Its acoustic impedance is 61.9 MRayl.", "The three waves' speeds in km/s are 3.30, 1.21 and 1.21 along a. Over all directions they range from 1.11 to 3.34.", "Debye temperature: 152 K, from a mean speed of 1.32 km/s, which is over the single crystal's directions and weights the slowest waves most.", "Cahill's model gives 0.45 W/(m K) at 300 K for the conductivity that its lattice would have as a glass, which is roughly the least that it could have.", "In vdW-DF2 it is a metal, whose electrons carry and scatter heat, so Slack's estimate is left out."]}, "run_times": {"this_calculation": ["The learned potential PET-OMat, finite-difference Hessian to precondition DFT's relaxation, 2 runs (1 atom): 1 s each on 4 vCPUs (AMD EPYC).", "VASP, vdW-DF2 relaxation in a fixed cell for the elastic constants, 2 runs (1 atom, 28×28×28 k-mesh, 1 step): 1.8 to 1.9 min each on 16 vCPUs (AMD EPYC).", "Together these used 59 vCPU-minutes."]}}